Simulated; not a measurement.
{"formula": "LuVO4", "space_group": "I4_1/amd", "property": "an insulator's optical gap, which is its quasiparticle gap less the exciton's binding", "method": {"name": "G₀W₀ with the Bethe–Salpeter equation, starting from the crystal as relaxed in r²SCAN", "program": "dft", "as_run": ["Optical gap by G₀W₀ and the Bethe–Salpeter equation, in the DFT code, from r²SCAN's states on its structure from r²SCAN. Spin–orbit coupling, phonons and the ions' screening are left out. G₀W₀'s gap includes the effect of the self-energy's off-diagonal terms."], "by_quantity": ["optical gap: G₀W₀ and the Bethe–Salpeter equation, for the lowest exciton, which may be dark or indirect"], "in_general": "The lowest singlet exciton's binding energy is taken off G₀W₀'s gap from r²SCAN. Spin–orbit coupling, phonons and the ions' screening are left out. The result missed 45 measured optical gaps above 3 eV by 0.4 eV on average, against HSE06's 0.8. It averaged 0.3 eV too low above 5 eV. Those tests extrapolated the basis, where this calculation takes the DFT code's correction for it, and their errors needn't hold where compact d or f levels form a band edge. None of these tests had the self-energy's off-diagonal terms. The DFT code calculates the quasiparticle levels and solves the equation. Our own scripts extrapolate both in k-points, apply the DFT code's correction for the incomplete basis and the effect of its off-diagonal terms, subtract the binding from the gap, and use the Wannier–Mott formula for an exciton that is too wide.", "caveats": ["No parameter was fitted to measurement, but r²SCAN is G₀W₀'s usual start here because it came nearest to measured gaps in tests, which may have included this crystal."]}, "caution": "Some of these results are doubtful; see the notes after them.", "values": {"optical_gap_by_G₀W₀_and_the_Bethe–Salpeter_equation_in_eV": 4.13, "energy_of_the_lowest_direct_exciton_by_G₀W₀_and_the_Bethe–Salpeter_equation_in_eV": 4.13, "excess_of_the_least_direct_gap_over_the_band_gap_by_G₀W₀_before_the_exciton_in_eV": 0, "binding_energy_of_the_exciton_that_the_optical_gap_counts_in_eV": 0.77, "band_gap_by_G₀W₀_before_the_exciton_in_eV": 4.9, "is_found_to_have_a_dark_or_weak_lowest_exciton_with_no_bright_line_within_0.4_eV_(counted_as_no_if_its_brightness_isn't_calculated)": null}, "structure": {"origin_choice": 2, "cell": {"a": 7.016, "c": 6.215}, "sites": [["Lu", "4a", 0, 0.75, 0.125], ["V", "4b", 0, 0.25, 0.375], ["O", "16h", 0, 0.0631, 0.1996]], "relaxed_in": "r²SCAN", "starting_structure": "a measured one from the Crystallography Open Database"}, "notes_on_the_results": {"notes": ["Optical gap by G₀W₀ and the Bethe–Salpeter equation, in the DFT code, from r²SCAN's states on its structure from r²SCAN. Spin–orbit coupling, phonons and the ions' screening are left out. G₀W₀'s gap includes the effect of the self-energy's off-diagonal terms.", "Band gap by G₀W₀: 4.90 eV, direct, at Γ. Other k-points, in another valley or along a flat band, lie so near an edge in energy that whether the gap is direct is too close to tell. Taken at face value, the valence band is 0.02 eV lower at a point near k = (0, 0, 0.25) than at Γ. Here k is in the reciprocal axes of the conventional cell. The band gap includes −0.24 eV from the DFT code's correction for its incomplete basis, and −0.01 eV from the self-energy's off-diagonal terms, which let the bands mix. The exciton's binding energy is calculated without either.", "On r²SCAN's bands, all moved by one shift, the equation binds the lowest singlet exciton by 1.24 eV below the least direct gap, with an electronic permittivity of 3.86 in the random-phase approximation. G₀W₀ lifts that exciton's states further than the band edge, whose own exciton may overtake it. On G₀W₀'s own levels, by a run on a coarse mesh, the lower of the two is bound by about 0.77 eV, and its brightness isn't known.", "On r²SCAN's bands the lowest singlet is dark or weak.", "Optical gap: 4.13 eV, with a numerical error of about 0.26 eV. That error's share from the basis isn't measured for this crystal, but is taken as 40% of G₀W₀'s correction for it, and at least 0.25 eV.", "Where r²SCAN mixes Lu's filled 4f levels into the valence top, the off-diagonal terms can undo part of that and raise the top, though no second code has checked by how much. Any remark on the bands' order is for the states before they mix.", "The compact d and f levels of Lu and V converge very slowly with the basis in GW, so where they form a band edge, the gap rests on the DFT code's correction for that basis, and may be off by a few tenths of an eV. But its accuracy isn't established for Lu and V, where the error may be larger. Lu's filled 4f level can mix into an oxide's valence top.", "The self-energy's off-diagonal terms, which G₀W₀ usually leaves out, are included here. They change its band gap by −0.01 eV, and that figure may be off by an amount that isn't measured for this crystal."], "on_the_method": {"caveats": ["The compact d and f levels of Lu and V converge very slowly with the basis in GW, so where they form a band edge, the gap rests on the DFT code's correction for that basis, and may be off by a few tenths of an eV. But its accuracy isn't established for Lu and V, where the error may be larger.", "The self-energy's off-diagonal terms, which G₀W₀ usually leaves out, are included here. They change its band gap by −0.01 eV, and that figure may be off by an amount that isn't measured for this crystal."], "uncertainty_of_the_calculation": {"optical gap": "0.26 eV"}}}, "run_times": {"this_calculation": ["G₀W₀@r²SCAN quasiparticle energies with their ground state (12 atoms, 32 k-points, 409 bands, 100 eV screening cutoff): 1.9 min on 4 vCPUs (Intel Xeon).", "G₀W₀@r²SCAN quasiparticle energies with their ground state (12 atoms, 4×4×4 k-mesh, 409 bands, 100 eV screening cutoff): 18 s on 16 vCPUs (AMD EPYC).", "G₀W₀@r²SCAN quasiparticle energies without the basis correction, with their ground state (12 atoms, 4×4×4 k-mesh, 409 bands, 100 eV screening cutoff): 60 s on 4 vCPUs (Intel Xeon).", "G₀W₀@r²SCAN quasiparticle energies with the basis correction, with their ground state (12 atoms, 4×4×4 k-mesh, 315 bands, 100 eV screening cutoff): 69 s on 4 vCPUs (Intel Xeon).", "G₀W₀@r²SCAN quasiparticle energies with the basis correction and off-diagonal terms, with their ground state (12 atoms, 4×4×4 k-mesh, 315 bands, 100 eV screening cutoff): 87 s on 4 vCPUs (Intel Xeon).", "r²SCAN single point with band energies, 3 runs (12 atoms): from 5 s (4×4×4 k-mesh, bands at 10 k-points) to 14 s (256 k-points, bands at 53 k-points) on 4 vCPUs, summing to 29 s.", "r²SCAN DFPT permittivity and Born charges with their ground state (12 atoms, 72 k-points): 73 s on 16 vCPUs (Intel Xeon).", "BSE@r²SCAN singlet and triplet excitons with their ground state and RPA screening, 5 runs (12 atoms): from 10 s (32 k-points, 26 valence and 9 conduction bands, 123 empty bands in the screening, 50 eV screening cutoff) to 2.3 min (32 k-points, 38 valence and 23 conduction bands, 401 empty bands in the screening, 110 eV screening cutoff) on 16 vCPUs, summing to 5.7 min.", "BSE@G₀W₀@r²SCAN singlet exciton with its quasiparticle energies and ground state (12 atoms, 4×4×4 k-mesh, 26 valence and 9 conduction bands, 347 empty bands in the screening, 100 eV screening cutoff): 3.4 min on 16 vCPUs (AMD EPYC).", "Together these used 3.2 vCPU-hours."]}}